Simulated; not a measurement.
{"formula": "Ti5Ru4Zn", "space_group": "P4/mmm", "property": "electron–phonon coupling and superconductivity", "method": {"name": "Harmonic phonons and their coupling to the electrons by linear response in r²SCAN, without spin–orbit coupling, and then the isotropic Eliashberg equations, with an assumed μ* of 0.13, the conventional value (arXiv:cond-mat/9604124), which we take at the phonons' root mean square energy", "program": "dft", "known_error": "In our tests on 39 superconductors it gave 0.3 to 5.5 times the measured transition temperature, and typically 1.3 times, on 20 its λ was typically 1.5 times the value inferred from experiment, and a few metals that hardly superconduct, or don't, got transitions of up to 12 K."}, "notes": ["The mesh of phonons stands for a supercell 12 Å wide. The electrons' smearing of 0.4 eV, with which the phonons were calculated, can hide a weak charge-density wave. For the sums over the Fermi surface, the phonons and their coupling were interpolated onto a much denser mesh.", "With an eighth of the points on the mesh for the Fermi surface, λ comes out within 1%. The full mesh's density of states is within 3% of the converged one. The phonons' own mesh wasn't refined. At q = (0, 0, 0.5), q = (0.5, 0, 0.5) and q = (0.5, 0.5, 0.5) in the reciprocal axes of the cell that is given, where a distortion would double the primitive cell, the phonons are merely interpolated, so an instability there could be missed.", "A transition temperature of zero means that none was found down to 0.1 K."], "structure": {"cell": {"a": 3.075, "c": 15.401}, "sites": [["Ti", "1a", 0, 0, 0], ["Ti", "2g", 0, 0, 0.1986], ["Ti", "2g", 0, 0, 0.3961], ["Ru", "2h", 0.5, 0.5, 0.0994], ["Ru", "2h", 0.5, 0.5, 0.299], ["Zn", "1d", 0.5, 0.5, 0.5]], "relaxed_in": "r²SCAN", "starting_structure": "a calculated one from the Alexandria database"}, "values": {"electron_phonon_coupling_lambda": 0.13, "lambda_by_the_element_that_moves": {"Ti": 0.07, "Ru": 0.04, "Zn": 0.01}, "three_lowest_branches_share_of_lambda_percent": 11, "most_strongly_coupled_share_of_the_zone_that_gives_half_of_lambda_percent": 23, "superconducting_temperature_K": 0.0, "superconducting_temperature_at_other_mu_star_K": {"0.10": 0, "0.16": 0}, "superconducting_temperature_anisotropic_K": 0.0, "sommerfeld_coefficient_with_phonon_enhancement_mJ_per_K2_per_mol_of_formula_units": 6.0, "states_of_both_spins_at_fermi_level_per_eV_per_atom": 0.23, "plasma_energy_eV": 2.7, "root_mean_square_fermi_speed_1e6_m_per_s": 0.42, "coupling_weighted_logarithmic_mean_phonon_energy_meV": 25, "coupling_weighted_root_mean_square_phonon_energy_meV": 28, "lambda_times_mean_square_phonon_energy_meV2": 98, "phonon_energy_below_which_half_of_lambda_lies_meV": 27, "highest_phonon_energy_meV": 46}, "ground_state": {"method": "r²SCAN", "program": "dft", "energy_above_hull_meV_per_atom": 12, "magnetic_order": "none"}, "run_times": {"this_property": ["r²SCAN single point, 2 runs (10 atoms): 7 s (64 k-points) and 21 s (576 k-points) on 4 vCPUs (Intel Xeon).", "r²SCAN relaxation (10 atoms, 288 k-points, 4 steps): 8 s on 16 vCPUs (Intel Xeon).", "r²SCAN DFPT electron–phonon coupling with its ground state, Boltzmann resistivity and Eliashberg equations (10 atoms, 432 k-points, 16-point q-mesh, 8,192-point fine k- and q-mesh): 17 min on 60 vCPUs (Intel Xeon).", "Together these used 18 vCPU-hours."]}}